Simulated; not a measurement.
{"formula": "PaN", "space_group": "Fm-3m", "property": "plasma frequency and Fermi velocity", "method": {"name": "r²SCAN", "program": "The DFT code and BoltzTraP2 26.3.1", "known_error": "In our tests on 28 metals, its plasma frequencies missed the measured ones by 13% in the median and were mostly too high, most of all in the magnets Fe and FeSn, at 1.7 and 2.6 times the measured."}, "notes": ["BoltzTraP2 interpolated the bands from 1330 irreducible k-points. The sums over the Fermi surface are at 300 K, without spin–orbit coupling. The plasma frequency is Drude's, unscreened. All electrons are taken to have one mean free path λ, which isn't calculated. Correlations that make electrons heavier are left out.", "In reality an actinide's 5f bands are much changed by spin–orbit coupling and by correlation, which are left out, so these figures are only a rough guide wherever those bands reach the Fermi level.", "The remaining notes are on the crystal's structure and ground state.", "Few compounds of Pa have been made, so a missing competing phase is likelier than usual.", "DFT can miss strong correlation in the 5f bands of protactinium, so the real states at the Fermi level may be quite different."], "values": {"plasma_frequency_eV": 4.52, "rms_fermi_velocity_1e5_m_per_s": 4.61, "resistivity_times_mean_free_path_1e-16_ohm_m2": 11.7}, "structure": {"cell": {"a": 4.945}, "sites": [["Pa", "4a", 0, 0, 0], ["N", "4b", 0.5, 0.5, 0.5]], "relaxed_in": "r²SCAN", "starting_structure": "a calculated one from the Materials Project"}, "ground_state": {"method": "r²SCAN", "program": "dft", "energy_above_hull_meV_per_atom": 0, "magnetic_order": "none"}, "run_times": {"this_property": ["r²SCAN single point with band energies, 7 runs (2 atoms, 11×11×11 k-mesh): from 2 s (bands at 84 k-points) to 7 s (bands at 1,330 k-points) on 4 vCPUs (AMD EPYC), summing to 27 s.", "BoltzTraP2, band interpolation and Boltzmann transport, 4 runs (2 atoms, 2 bands): from 9 s (84 irreducible k-points) to 22 s (1,330 irreducible k-points) on 4 vCPUs (AMD EPYC), summing to 54 s.", "Together these used 5.4 vCPU-minutes."]}}